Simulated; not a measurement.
{"material": "amorphous SiO₂/largely crystalline HfO₂ with an oxide layer of 50% Mo and 50% Tm", "family": "dipole layers between amorphous silica and largely crystalline hafnia", "design": {"dopant": "Mo", "codopant": "Tm", "share": 50}, "added_cations_1e14_per_cm2": {"Mo": 3.63, "Tm": 3.63}, "method": "Learned potentials made this structure. NEP89 quenched the two films, and PET-MAD relaxed them, and then, with every mass set to 25 u, melted the middle of the stack at 5000 K, held it at 3200 K for 4.5 ps, cooled it to 1400 K in 9 ps and then to 100 K, and relaxed it. r²SCAN in our DFT code at 500 eV (PAW, Γ point, dipole correction) then relaxed it for up to 12 steps, towards 0.12 eV/Å. Atoms tagged 0 stayed where the potentials put them, and those tagged 2 moved as one body. The undoped stacks' and crystalline oxides' values were calculated beforehand in our DFT code, with the same PAW files. A threshold shift is the vacuum step of a blank, which is the same stack with a layer of HfO₂, less this stack's. The learned potential is poor for open 4f shells, so it melted Lu in place of Tm, and only the DFT relaxation tells the two apart. There Tm is trivalent, with its 4f electrons held in the core, so their levels are left out of the gap.", "check_against_measurements": "This method missed its check: for six elements, differences between mean shifts were 0.32 V off, where 0.25 was allowed and predicting no change gives 0.44. That supports a large change's direction, and not its size. The other quantities are unchecked. No measured shift was compared for Mo. No measured shift was compared for Tm.", "limits": "There is no silicon channel, gate metal or fixed charge, and the layer was put at the interface by hand. The potentials have no explicit long-range electrostatics. PET-MAD's energies favour large dipoles more than r²SCAN's do, so it probably exaggerates differences between layers. The slab's free faces can set its gap. The melt's height is fixed by an assumed volume for each oxide, which the added thickness mostly repeats.", "note": "This is one small glass. Its step scatters from glass to glass by 0.6 to 1.2 V, depending on the layer, so only the mean of many is a prediction. A state's shares are as our DFT code divides it among the atoms, and another division would give other shares.", "caution": "Some of these results are doubtful; see the notes after them.", "zero_of_the_shifts": "The blank only adds HfO₂ to HfO₂, which should shift nothing, yet its vacuum step lies 0.26 ± 0.05 V from that of the stack with no layer, for an unknown cause. So the zero of these shifts is unsure by about that much, and those from the blank were mostly more negative than the measured ones. This layer's mean shift is negative from the blank and positive from the stack with no layer, so the calculation doesn't show which way it moves a threshold.", "threshold_shift_of_all_cells_V": {"mean": -0.023, "standard_error": 0.073, "cells": 126, "mean_from_the_stack_with_no_layer": 0.239}, "r2SCAN": {"vacuum_step_hafnia_less_silica_eV": -2.646, "slab_gap_eV": 2.532, "highest_filled_state_shares": {"O": 0.95, "Si": 0.03, "Hf": 0.0, "Tm": 0.01, "Mo": 0.0}, "lowest_empty_state_shares": {"O": 0.39, "Si": 0.01, "Hf": 0.01, "Tm": 0.01, "Mo": 0.57}, "threshold_shift_V": 0.741, "largest_force_left_eV_per_angstrom": 0.514, "dopants": {"Mo": {"effective_coordination_number": 4.29, "oxygen_bond_angstrom": 1.817, "share_of_its_oxygens_on_Si": 0.2, "share_of_its_oxygens_on_Hf": 0.45}, "Tm": {"effective_coordination_number": 5.81, "oxygen_bond_angstrom": 2.249, "share_of_its_oxygens_on_Si": 0.33, "share_of_its_oxygens_on_Hf": 0.43}}, "Si_O_Si_bridges": 42, "oxygens_on_one_Si": 12, "O_O_bonds": 0}, "structure_from_the_learned_potentials": {"cell_angstrom": [10.5, 10.5, 30.0], "elements": "O O O O O Si O Si O O O O Si O Si O Si O Si O O O O Si O Si Si Si O Si O O O Si O Si Si O Si Si O O Si O O Si O Si O O O O O O O Si Si O O O O Si O O O O O O Si O O Si O Hf O O O O Hf Hf O O Hf O O Hf O O Hf O Hf O O O O O Hf O Hf O O O O O O O Hf O O O Hf Hf Hf O O Hf O Hf Hf O O O Hf Hf Hf O O O O O O Hf Hf Hf O O Hf O O O O O O Hf O O O O Tm Tm Mo O O Mo Mo O Tm O O Mo O O O O Tm O O O O O", "tags": "00010111010101100110000000010110111000000010110111001100010111111011110112222121121122112121222212112222122121122112121222111122211211121111121211111111111111111111111111", "positions_angstrom": [[1.98, 3.914, 7.977], [7.871, 2.614, 8.095], [5.545, 5.747, 6.599], [5.198, 8.199, 10.507], [4.013, 0.08, 6.019], [1.062, 1.4, 12.416], [3.419, 4.368, 10.577], [1.137, 4.403, 13.395], [9.98, 6.447, 5.217], [8.631, 6.146, 16.252], [4.756, 4.007, 8.367], [6.544, 0.476, 11.671], [0.583, 4.335, 8.707], [7.256, 9.639, 9.575], [3.669, 8.294, 11.111], [0.914, 9.46, 8.957], [7.845, 2.907, 6.48], [6.792, 3.025, 12.321], [2.026, 0.01, 9.614], [8.814, 4.104, 5.959], [8.344, 1.584, 5.645], [6.611, 7.559, 8.276], [1.002, 4.284, 5.563], [5.262, 9.753, 6.635], [1.362, 9.98, 6.443], [8.335, 0.04, 6.167], [10.143, 5.045, 6.058], [7.836, 10.484, 10.799], [5.351, 8.254, 6.012], [7.255, 4.417, 11.556], [0.761, 3.023, 12.564], [2.798, 0.661, 8.271], [1.794, 2.927, 17.364], [9.617, 9.645, 13.057], [2.211, 0.914, 13.489], [9.176, 7.733, 5.856], [5.084, 4.227, 6.797], [10.095, 8.07, 7.152], [2.203, 3.553, 6.389], [0.196, 9.522, 7.508], [6.27, 3.27, 6.229], [4.989, 9.603, 8.222], [5.807, 1.885, 11.768], [9.394, 0.018, 7.422], [8.629, 1.297, 10.261], [4.833, 3.938, 9.955], [2.123, 1.965, 6.084], [2.313, 5.515, 10.865], [8.752, 9.506, 11.688], [5.992, 4.867, 10.608], [6.756, 10.362, 6.506], [8.835, 9.25, 5.238], [2.874, 6.98, 10.526], [3.514, 8.436, 12.685], [10.26, 2.956, 8.879], [2.582, 0.539, 6.671], [6.294, 7.138, 6.729], [3.088, 9.624, 10.399], [7.734, 7.048, 6.048], [9.062, 8.568, 16.955], [8.392, 3.927, 10.462], [0.316, 3.018, 17.993], [0.158, 5.32, 14.248], [1.958, 5.409, 12.43], [1.393, 1.001, 10.812], [10.331, 5.324, 7.66], [5.138, 2.384, 10.384], [0.963, 5.149, 10.038], [8.761, 2.692, 9.453], [4.587, 1.748, 12.866], [3.7, 4.014, 5.981], [5.973, 8.736, 9.2], [3.328, 1.04, 19.582], [1.818, 7.305, 23.255], [5.316, 0.622, 24.783], [0.068, 0.936, 22.956], [5.315, 3.429, 24.721], [4.39, 6.375, 18.264], [8.819, 2.055, 23.25], [7.051, 1.077, 19.858], [8.488, 10.228, 20.509], [1.816, 0.623, 24.778], [3.814, 3.064, 20.396], [5.834, 5.944, 16.284], [5.319, 8.682, 24.729], [5.319, 7.306, 23.259], [5.684, 10.084, 20.506], [1.458, 10.054, 21.139], [3.569, 9.971, 24.354], [5.068, 3.905, 14.354], [0.07, 9.973, 24.352], [3.568, 7.798, 15.504], [3.567, 0.937, 22.963], [8.818, 5.87, 24.78], [5.313, 5.869, 24.782], [7.072, 8.714, 22.777], [3.145, 1.558, 17.602], [0.068, 6.189, 22.96], [0.257, 9.92, 17.119], [4.562, 9.003, 17.726], [1.816, 5.869, 24.776], [3.567, 6.19, 22.96], [1.814, 3.43, 24.715], [7.067, 6.19, 22.967], [7.292, 7.958, 18.709], [3.561, 3.459, 22.765], [0.065, 4.718, 24.345], [5.464, 2.142, 21.145], [0.067, 8.71, 22.774], [5.445, 7.378, 21.147], [0.611, 4.557, 20.954], [3.564, 4.719, 24.346], [5.316, 2.055, 23.253], [8.755, 2.152, 21.093], [1.519, 2.439, 21.088], [7.069, 9.972, 24.358], [7.01, 3.478, 16.428], [1.816, 2.054, 23.247], [7.072, 8.592, 20.645], [1.821, 8.68, 24.724], [8.816, 3.431, 24.719], [0.063, 3.46, 22.762], [3.873, 6.427, 20.163], [7.625, 9.881, 16.28], [0.206, 8.241, 20.588], [7.151, 2.976, 19.173], [7.066, 3.464, 22.767], [7.068, 0.94, 22.969], [8.819, 8.682, 24.732], [2.695, 4.76, 20.39], [0.065, 1.554, 18.687], [7.066, 4.72, 24.351], [7.423, 4.115, 20.75], [3.524, 9.906, 20.784], [9.654, 3.215, 16.905], [8.822, 0.623, 24.78], [10.453, 0.857, 20.508], [3.174, 8.312, 19.862], [5.362, 4.753, 20.333], [0.916, 8.543, 15.799], [1.488, 6.797, 21.1], [3.576, 8.713, 22.773], [0.244, 4.165, 19.101], [8.819, 7.309, 23.26], [2.076, 0.132, 16.815], [7.142, 0.351, 18.007], [0.399, 8.62, 13.18], [6.278, 8.48, 15.841], [10.02, 7.35, 14.855], [2.3, 9.244, 14.153], [8.548, 6.828, 17.974], [4.303, 3.099, 18.448], [10.067, 6.947, 18.847], [3.866, 2.676, 14.263], [8.318, 2.366, 15.839], [9.406, 0.685, 16.283], [5.79, 4.559, 18.007], [9.138, 4.952, 21.075], [2.376, 3.696, 14.359], [4.833, 7.666, 16.687], [8.638, 3.244, 14.413], [4.124, 1.794, 15.763], [7.716, 5.452, 18.799], [7.17, 1.076, 15.233], [7.123, 5.056, 14.811], [8.724, 9.182, 14.35], [10.193, 0.671, 12.958], [7.552, 5.435, 12.749], [8.858, 7.654, 21.162], [0.149, 9.573, 19.103]]}, "structure_after_r2SCAN": {"cell_angstrom": [10.5, 10.5, 30.0], "elements": "O O O O O Si O Si O O O O Si O Si O Si O Si O O O O Si O Si Si Si O Si O O O Si O Si Si O Si Si O O Si O O Si O Si O O O O O O O Si Si O O O O Si O O O O O O Si O O Si O Hf O O O O Hf Hf O O Hf O O Hf O O Hf O Hf O O O O O Hf O Hf O O O O O O O Hf O O O Hf Hf Hf O O Hf O Hf Hf O O O Hf Hf Hf O O O O O O Hf Hf Hf O O Hf O O O O O O Hf O O O O Tm Tm Mo O O Mo Mo O Tm O O Mo O O O O Tm O O O O O", "tags": "00010111010101100110000000010110111000000010110111001100010111111011110112222121121122112121222212112222122121122112121222111122211211121111121211111111111111111111111111", "positions_angstrom": [[1.98, 3.914, 7.977], [7.871, 2.614, 8.095], [5.545, 5.747, 6.599], [5.267, 8.16, 10.506], [4.013, 0.08, 6.019], [1.083, 1.09, 12.327], [3.492, 4.138, 10.604], [1.238, 3.964, 13.344], [9.98, 6.447, 5.217], [8.569, 5.364, 15.832], [4.756, 4.007, 8.367], [6.848, 0.551, 11.73], [0.583, 4.335, 8.707], [7.195, 9.735, 9.504], [3.739, 8.147, 11.105], [0.914, 9.46, 8.957], [7.845, 2.907, 6.48], [6.639, 3.144, 12.35], [2.1, -0.107, 9.57], [8.814, 4.104, 5.959], [8.344, 1.584, 5.645], [6.611, 7.559, 8.276], [1.002, 4.284, 5.563], [5.262, 9.753, 6.635], [1.362, 9.98, 6.443], [8.335, 0.04, 6.167], [10.143, 5.045, 6.058], [7.965, 10.441, 10.699], [5.351, 8.254, 6.012], [7.295, 4.438, 11.482], [0.766, 2.683, 12.438], [2.798, 0.661, 8.271], [1.972, 1.86, 17.044], [9.674, 9.226, 12.788], [2.277, 0.652, 13.369], [9.176, 7.733, 5.856], [5.084, 4.227, 6.797], [10.095, 8.07, 7.152], [2.203, 3.553, 6.389], [0.196, 9.522, 7.508], [6.27, 3.27, 6.229], [4.989, 9.603, 8.222], [5.903, 1.837, 11.704], [9.394, 0.018, 7.422], [8.81, 1.208, 10.168], [4.922, 3.88, 9.93], [2.123, 1.965, 6.084], [2.399, 5.301, 10.916], [8.878, 9.31, 11.382], [6.028, 4.908, 10.566], [6.756, 10.362, 6.506], [8.835, 9.25, 5.238], [3.018, 6.754, 10.62], [3.615, 8.316, 12.676], [10.26, 2.956, 8.879], [2.582, 0.539, 6.671], [6.294, 7.138, 6.729], [3.096, 9.406, 10.316], [7.734, 7.048, 6.048], [8.88, 7.81, 16.528], [8.384, 3.81, 10.468], [0.437, 2.03, 17.49], [0.134, 4.764, 14.128], [2.058, 5.07, 12.475], [1.467, 0.827, 10.762], [10.331, 5.324, 7.66], [5.431, 2.352, 10.254], [1.022, 5.073, 10.07], [8.79, 2.629, 9.419], [4.564, 1.511, 12.538], [3.7, 4.014, 5.981], [5.976, 8.739, 9.185], [3.312, 0.052, 19.174], [1.82, 6.31, 22.776], [5.317, -0.372, 24.304], [0.069, -0.059, 22.477], [5.316, 2.435, 24.242], [4.309, 5.514, 17.856], [8.82, 1.06, 22.771], [6.986, 0.153, 19.405], [8.393, 9.278, 19.976], [1.817, -0.372, 24.299], [3.824, 2.083, 19.871], [5.883, 5.284, 15.998], [5.321, 7.688, 24.25], [5.321, 6.312, 22.78], [5.637, 9.127, 20.098], [1.45, 9.082, 20.709], [3.57, 8.976, 23.875], [5.018, 3.141, 14.501], [0.071, 8.978, 23.873], [3.456, 6.958, 15.22], [3.569, -0.058, 22.484], [8.82, 4.875, 24.301], [5.315, 4.874, 24.303], [7.074, 7.72, 22.298], [3.268, 0.406, 17.169], [0.069, 5.194, 22.481], [0.102, 9.097, 16.748], [4.409, 8.299, 17.366], [1.818, 4.874, 24.297], [3.569, 5.195, 22.481], [1.816, 2.435, 24.236], [7.069, 5.196, 22.488], [7.137, 7.078, 18.237], [3.563, 2.464, 22.286], [0.067, 3.724, 23.866], [5.45, 1.182, 20.682], [0.069, 7.715, 22.295], [5.409, 6.407, 20.682], [0.613, 3.524, 20.456], [3.566, 3.724, 23.867], [5.318, 1.06, 22.774], [8.836, 1.151, 20.649], [1.485, 1.438, 20.598], [7.071, 8.978, 23.879], [7.209, 2.796, 16.129], [1.818, 1.06, 22.768], [7.048, 7.66, 20.176], [1.823, 7.686, 24.245], [8.818, 2.436, 24.24], [0.064, 2.466, 22.283], [3.787, 5.48, 19.738], [7.499, 9.189, 15.79], [0.218, 7.257, 20.119], [7.192, 2.072, 18.774], [7.068, 2.469, 22.288], [7.07, -0.055, 22.49], [8.821, 7.687, 24.253], [2.669, 3.754, 19.899], [0.065, 0.572, 18.166], [7.068, 3.725, 23.872], [7.404, 3.247, 20.283], [3.513, 8.915, 20.354], [9.92, 2.349, 16.292], [8.824, -0.371, 24.301], [10.466, -0.09, 20.032], [3.083, 7.354, 19.416], [5.302, 3.799, 19.844], [0.728, 7.679, 15.478], [1.51, 5.808, 20.638], [3.578, 7.718, 22.294], [0.261, 3.162, 18.607], [8.821, 6.314, 22.781], [1.973, -0.76, 16.203], [6.936, -0.501, 17.555], [0.411, 8.174, 12.907], [6.099, 7.811, 15.418], [9.778, 6.688, 14.369], [2.217, 8.662, 14.171], [8.449, 5.984, 17.525], [4.402, 2.034, 17.96], [10.0, 6.09, 18.35], [3.761, 1.982, 14.119], [8.403, 1.658, 15.371], [9.313, -0.101, 15.895], [5.734, 3.695, 17.569], [9.159, 3.998, 20.604], [2.392, 3.185, 14.307], [4.762, 6.919, 16.357], [8.639, 2.551, 13.935], [4.153, 0.747, 15.348], [7.652, 4.601, 18.406], [7.134, 0.455, 14.836], [7.011, 4.29, 14.463], [8.64, 8.666, 13.93], [10.304, 0.244, 12.917], [7.753, 5.354, 12.71], [8.846, 6.712, 20.693], [0.12, 8.649, 18.7]]}, "notes_on_the_results": {"known_limit": "Where our DFT code holds a lanthanide's 4f shell in the core, it uses pslibrary's PAW files with an added f projector. That projector was set by agreement with VASP, so a repeat in VASP isn't wholly independent. "}, "run_times": ["melt and quench of 2 cells with the learned potential PET-MAD, 64 runs (170 atoms): 2,460 to 6,256 s each on 4 vCPUs (AMD EPYC, Intel Xeon).", "r²SCAN relaxation in our DFT code, 127 runs (170 atoms): 142 to 1,276 s each on 16 vCPUs (AMD EPYC, Intel Xeon).", "HSE06 single point in our DFT code, 4 runs (170 atoms): 620 to 1,234 s each on 16 vCPUs (AMD EPYC, Intel Xeon)."]}